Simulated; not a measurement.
{"formula": "Ni9ZnSi2", "space_group": "P4/mmm", "property": "plasma frequency and Fermi velocity", "method": {"name": "r²SCAN", "program": "The DFT code and BoltzTraP2 26.3.1", "known_error": "In our tests on 28 metals, its plasma frequencies missed the measured ones by 13% in the median and were mostly too high, most of all in the magnets Fe and FeSn, at 1.7 and 2.6 times the measured."}, "notes": ["BoltzTraP2 interpolated the bands from 385 irreducible k-points. The sums over the Fermi surface are at 300 K, without spin–orbit coupling. The plasma frequency is Drude's, unscreened. All electrons are taken to have one mean free path λ, which isn't calculated. Correlations that make electrons heavier are left out.", "These are the figures of the magnetic order that is given, and can change much with that order.", "The remaining notes are on the crystal's structure and ground state.", "r²SCAN can give a metal moments that are too large, or that the real one lacks, and can choose the wrong order."], "structure": {"cell": {"a": 3.489, "c": 10.465}, "sites": [["Ni", "1a", 0, 0, 0], ["Ni", "2e", 0, 0.5, 0.5], ["Ni", "2g", 0, 0, 0.3371], ["Ni", "4i", 0, 0.5, 0.173], ["Zn", "1c", 0.5, 0.5, 0], ["Si", "2h", 0.5, 0.5, 0.3323]], "relaxed_in": "r²SCAN", "starting_structure": "a calculated one, made by putting other elements into a structure from the Materials Project or the Crystallography Open Database and relaxing it with the learned potential PET-OMat"}, "values": {"plasma_frequency_eV": 2.97, "rms_fermi_velocity_1e5_m_per_s": 2.43, "resistivity_times_mean_free_path_1e-16_ohm_m2": 16.1, "lowest_plasma_frequency_eV": 2.54, "highest_plasma_frequency_eV": 3.16, "resistivity_times_mean_free_path_along_best_axis_1e-16_ohm_m2": 14.7, "resistivity_times_mean_free_path_along_worst_axis_1e-16_ohm_m2": 20.1, "spin_polarisation_of_current_percent": 5}, "ground_state": {"method": "r²SCAN", "program": "dft", "energy_above_hull_meV_per_atom": 9, "magnetic_order": "ferromagnetic"}, "notes_on_the_results": {"notes": ["The plasma frequency is 3.16 eV in the ab plane and 2.54 along c, with a root mean square of 2.97.", "The resistivity times λ is 14.7 × 10⁻¹⁶ Ω m² in the ab plane and 20.1 along c, with a harmonic mean of 16.1.", "The mean plasma frequency is 2.15 eV for the majority spin and 2.05 eV for the minority spin, which add in squares. In these sums the two spins have 0.10 and 0.51 states per eV and atom, with root-mean-square velocities of 4.40 and 1.83 × 10⁵ m/s. With one relaxation time, the current's spin polarisation is 5%, in favour of the majority spin."]}, "run_times": {"this_property": ["r²SCAN single point with band energies, 5 runs (12 atoms, 726 k-points, spin-polarised): from 21 s (bands at 164 k-points) to 42 s (bands at 320 k-points) on 16 vCPUs (AMD EPYC), summing to 2.6 min.", "BoltzTraP2, band interpolation and Boltzmann transport, 3 runs (12 atoms, 23 bands): from 7 s (72 irreducible k-points) to 12 s (385 irreducible k-points) on 4 vCPUs (AMD EPYC), summing to 27 s.", "Together these used 43 vCPU-minutes."]}}